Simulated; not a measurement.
{"material": "amorphous Nb₀.₆Ta₀.₄O₂.₅ on Si", "family": "amorphous insulators on silicon, germanium and other cubic channels", "design": {"channel": "Si", "host": "Nb", "guest": "Ta", "share": 0.4, "nitrogen": 0}, "what": "one periodic stack of amorphous Nb₀.₆Ta₀.₄O₂.₅ and Si(001), with two interfaces", "formula": "Nb18Ta12O91Si88", "method": "A stack is periodic, with two abrupt interfaces on Si(001), and has no native oxide, interlayer, hydrogen or fixed charge. The insulator has just enough extra anions to take the electrons of the faces' cut bonds. The insulator was melted and quenched between the faces by the learned potential PET-MAD, with every mass set to 25 u, under restraints that keep the channel whole, its back bonds free of anions, the anions apart and the film unpolarised. Then r²SCAN relaxed it for up to about eight steps at one k-point, with the channel's inner planes held, and lined up the two sides by the potentials at their atoms. The insulator's edges are medians over 6 cells of the glass alone, which PET-MAD quenched and r²SCAN relaxed. They are from PBE0 with 1/ε∞ of exact exchange, in one snapshot of PET-MAD's zero-point and 300 K vibrations. The channel's edges are HSE06's at r²SCAN's lattice, with the valence edge raised as spin–orbit coupling raises r²SCAN's. The code is our DFT code, but for the channel's lattice and spin–orbit shift and the glass's ε∞, which are VASP's.", "check_against_measurements": {"summary": "This method failed its check, against internal photoemission from one group on 12 channels and photoemission from seven groups on silicon. Between channels, a change in the insulator's conduction edge over the channel's valence edge was 0.68 eV off (root mean square), where 0.5 was allowed and predicting no change gives 0.70. A change of insulator was 0.69 eV off for electrons, against 0.64, and 0.87 for holes, against 0.92. Without silica, both were about twice as far off as predicting no change. Against internal photoemission, the conduction edges of insulators other than silica lay 0.5 eV too low on silicon, on average, and 0.5 eV too high on germanium. Barriers for holes were 0.7 eV too high on average, and Al₂O₃'s and HfO₂'s on silicon 0.9 to 2.3 eV too high. Nine of the alloy channels weren't compared, SiGe among them. The channel's gap, which the barrier for electrons subtracts, is unchecked, as are the density, the permittivity and the bonds.", "properties": {}}, "caveats": ["The potential feels no long-range field, and it sets where the ions near the interface end up, and so the interface's dipole. Melting eight pairs again in r²SCAN moved their mean barriers by up to 0.7 eV, and the standard errors leave that out.", "A stack has a gap if r²SCAN gives it over 0.3 eV at its one k-point. The others are averaged in, and the mean is unsound if they are the majority.", "By our own rule, a cell is partly crystallised if its cations' strongest Bragg peak is over half a perfect crystal's. Glassy ones have 0.15 to 0.4 of it, and some lie between.", "The hybrid's gaps of these glasses can miss those of real films by about 2 eV either way. Silica's is 9.9 eV against a measured 8.9 (Afanas'ev and Stesmans, 2000)."], "this_stack": {"electron_barrier_ev": 0.09, "hole_barrier_ev": 3.849, "r2scan_gap_at_one_k_point_ev": 0.524}, "mean_of_all_stacks": {"electron_barrier_ev": 0.249, "hole_barrier_ev": 3.689, "percent_with_a_gap": 60.0}, "partly_crystallised": false, "strongest_bragg_peak_of_the_cations": 0.354, "mean_atom_of_the_channel_faces": {"bonds_to_insulator_anions": 2.062, "bonds_to_insulator_cations": 0.0, "bonds_along_the_face": 0.0, "share_with_under_four_bonds": 0.0}, "largest_force_left_ev_angstrom": 0.089, "quench_ps": 13.8, "structure_from_learned_potential": {"lattice_angstrom": [[10.88, 0.0, 0.0], [0.0, 10.88, 0.0], [0.0, 0.0, 32.821]], "sites_fractional": [["Si", 0.0123, 0.0236, 0.4148], ["Si", 0.2221, 0.2272, 0.4148], ["Si", 0.9727, 0.4788, 0.4119], ["Si", 0.2704, 0.7681, 0.4143], ["Si", 0.473, 0.9752, 0.4125], ["Si", 0.77, 0.2729, 0.4098], ["Si", 0.514, 0.5173, 0.4178], ["Si", 0.7219, 0.7253, 0.4168], ["Si", 0.1227, 0.3739, 0.3733], ["Si", 0.3682, 0.1231, 0.3736], ["Si", 0.1206, 0.8746, 0.3754], ["Si", 0.3758, 0.6236, 0.374], ["Si", 0.6185, 0.3781, 0.3735], ["Si", 0.8741, 0.1248, 0.3713], ["Si", 0.6211, 0.8696, 0.3737], ["Si", 0.8672, 0.6263, 0.3736], ["Si", 0.9998, 0.2503, 0.3306], ["Si", 0.2457, 0.9972, 0.3318], ["Si", 0.9979, 0.7495, 0.333], ["Si", 0.2496, 0.4996, 0.3326], ["Si", 0.4967, 0.2481, 0.3327], ["Si", 0.7468, 0.9967, 0.3323], ["Si", 0.4985, 0.7473, 0.3312], ["Si", 0.7469, 0.4991, 0.3313], ["Si", 0.125, 0.125, 0.29], ["Si", 0.375, 0.375, 0.29], ["Si", 0.125, 0.625, 0.29], ["Si", 0.375, 0.875, 0.29], ["Si", 0.625, 0.125, 0.29], ["Si", 0.875, 0.375, 0.29], ["Si", 0.625, 0.625, 0.29], ["Si", 0.875, 0.875, 0.29], ["Si", 0.0, 0.0, 0.2486], ["Si", 0.25, 0.25, 0.2486], ["Si", 0.0, 0.5, 0.2486], ["Si", 0.25, 0.75, 0.2486], ["Si", 0.5, 0.0, 0.2486], ["Si", 0.75, 0.25, 0.2486], ["Si", 0.5, 0.5, 0.2486], ["Si", 0.75, 0.75, 0.2486], ["Si", 0.125, 0.375, 0.2072], ["Si", 0.375, 0.125, 0.2072], ["Si", 0.125, 0.875, 0.2072], ["Si", 0.375, 0.625, 0.2072], ["Si", 0.625, 0.375, 0.2072], ["Si", 0.875, 0.125, 0.2072], ["Si", 0.625, 0.875, 0.2072], ["Si", 0.875, 0.625, 0.2072], ["Si", 0.0, 0.25, 0.1657], ["Si", 0.25, 0.0, 0.1657], ["Si", 0.0, 0.75, 0.1657], ["Si", 0.25, 0.5, 0.1657], ["Si", 0.5, 0.25, 0.1657], ["Si", 0.75, 0.0, 0.1657], ["Si", 0.5, 0.75, 0.1657], ["Si", 0.75, 0.5, 0.1657], ["Si", 0.125, 0.125, 0.1243], ["Si", 0.375, 0.375, 0.1243], ["Si", 0.125, 0.625, 0.1243], ["Si", 0.375, 0.875, 0.1243], ["Si", 0.625, 0.125, 0.1243], ["Si", 0.875, 0.375, 0.1243], ["Si", 0.625, 0.625, 0.1243], ["Si", 0.875, 0.875, 0.1243], ["Si", 0.0015, 0.9975, 0.0843], ["Si", 0.255, 0.2511, 0.0812], ["Si", 0.9958, 0.5054, 0.0802], ["Si", 0.2471, 0.752, 0.0819], ["Si", 0.4966, 0.9993, 0.0811], ["Si", 0.7512, 0.2515, 0.0842], ["Si", 0.4991, 0.4985, 0.0829], ["Si", 0.7494, 0.7487, 0.0821], ["Si", 0.1283, 0.3807, 0.0411], ["Si", 0.385, 0.1289, 0.0367], ["Si", 0.1132, 0.8734, 0.0392], ["Si", 0.3921, 0.6433, 0.0443], ["Si", 0.6227, 0.3643, 0.0418], ["Si", 0.8813, 0.1288, 0.0453], ["Si", 0.6229, 0.8715, 0.0403], ["Si", 0.8688, 0.633, 0.0359], ["Si", 0.0224, 0.2291, 0.002], ["Si", 0.2239, 0.0242, 0.0037], ["Si", 0.9557, 0.7946, 0.9913], ["Si", 0.2658, 0.5164, 0.0074], ["Si", 0.5514, 0.2145, 0.9923], ["Si", 0.755, 0.0053, 0.0059], ["Si", 0.5638, 0.7478, 0.9832], ["Si", 0.7176, 0.5115, 0.0015], ["Ta", 0.6634, 0.1306, 0.7908], ["Ta", 0.9347, 0.8836, 0.6734], ["Nb", 0.8892, 0.3886, 0.9229], ["O", 0.1255, 0.1281, 0.9877], ["O", 0.2469, 0.1602, 0.823], ["Nb", 0.0298, 0.028, 0.5904], ["O", 0.2586, 0.9917, 0.8712], ["O", 0.0501, 0.7308, 0.7614], ["Nb", 0.6393, 0.8895, 0.7096], ["O", 0.2049, 0.8219, 0.8073], ["O", 0.9807, 0.8197, 0.6137], ["O", 0.2985, 0.7186, 0.7342], ["O", 0.3284, 0.4027, 0.7869], ["O", 0.2633, 0.2681, 0.5414], ["O", 0.9468, 0.9796, 0.5437], ["O", 0.7016, 0.7406, 0.7442], ["O", 0.2722, 0.2875, 0.4563], ["O", 0.6198, 0.6203, 0.4292], ["O", 0.5201, 0.7796, 0.6929], ["O", 0.9412, 0.9802, 0.4559], ["O", 0.9061, 0.298, 0.8755], ["O", 0.3714, 0.8729, 0.427], ["O", 0.3002, 0.755, 0.6452], ["O", 0.7225, 0.4345, 0.6781], ["O", 0.3495, 0.4246, 0.9785], ["O", 0.4521, 0.2825, 0.6827], ["O", 0.6781, 0.7053, 0.8537], ["O", 0.0034, 0.4289, 0.6621], ["O", 0.2512, 0.526, 0.6875], ["O", 0.018, 0.5328, 0.4565], ["O", 0.7493, 0.8948, 0.6666], ["Nb", 0.8646, 0.8846, 0.4981], ["Ta", 0.8668, 0.5244, 0.6742], ["O", 0.4839, 0.2196, 0.5049], ["O", 0.5816, 0.2783, 0.7692], ["O", 0.8201, 0.7577, 0.5436], ["Ta", 0.9243, 0.6897, 0.5809], ["Ta", 0.5494, 0.4122, 0.6663], ["O", 0.5933, 0.5113, 0.812], ["Nb", 0.058, 0.7323, 0.8228], ["O", 0.8769, 0.5387, 0.732], ["Ta", 0.3489, 0.3775, 0.5003], ["O", 0.4512, 0.0338, 0.907], ["O", 0.7221, 0.9852, 0.5049], ["O", 0.6586, 0.7729, 0.9418], ["Nb", 0.2229, 0.2673, 0.7755], ["O", 0.1178, 0.1245, 0.4268], ["Nb", 0.1715, 0.3899, 0.6729], ["O", 0.8161, 0.1894, 0.7686], ["O", 0.057, 0.2964, 0.7919], ["O", 0.1307, 0.0102, 0.7711], ["Nb", 0.1065, 0.6288, 0.4928], ["O", 0.8793, 0.6658, 0.8072], ["O", 0.0861, 0.616, 0.8616], ["Nb", 0.3858, 0.1044, 0.6958], ["Nb", 0.8678, 0.7117, 0.7464], ["Nb", 0.1291, 0.003, 0.8279], ["O", 0.3485, 0.1772, 0.748], ["Nb", 0.3472, 0.8831, 0.9174], ["O", 0.2384, 0.5075, 0.5068], ["Ta", 0.5738, 0.7033, 0.8972], ["O", 0.0036, 0.1089, 0.8373], ["O", 0.0067, 0.7402, 0.9482], ["O", 0.2211, 0.7023, 0.4557], ["O", 0.1648, 0.2897, 0.7182], ["O", 0.0078, 0.8746, 0.847], ["Nb", 0.2507, 0.1868, 0.5912], ["Ta", 0.1321, 0.6307, 0.9235], ["Ta", 0.3873, 0.1258, 0.864], ["O", 0.4528, 0.4571, 0.4579], ["O", 0.8723, 0.3738, 0.4241], ["Ta", 0.1951, 0.8547, 0.7425], ["O", 0.0612, 0.1934, 0.589], ["O", 0.8461, 0.5789, 0.6162], ["O", 0.7635, 0.4432, 0.96], ["O", 0.238, 0.3389, 0.6237], ["O", 0.379, 0.2888, 0.8831], ["O", 0.8991, 0.701, 0.6825], ["O", 0.5162, 0.4963, 0.7247], ["O", 0.2745, 0.9597, 0.9622], ["O", 0.199, 0.0117, 0.583], ["O", 0.3166, 0.9576, 0.7195], ["O", 0.4687, 0.4207, 0.5429], ["O", 0.4674, 0.5489, 0.6483], ["O", 0.6825, 0.2031, 0.5434], ["O", 0.9587, 0.0325, 0.6448], ["O", 0.0172, 0.4928, 0.927], ["O", 0.5214, 0.5369, 0.9053], ["O", 0.7506, 0.1475, 0.8387], ["O", 0.8549, 0.9087, 0.9829], ["Nb", 0.3753, 0.6744, 0.6818], ["O", 0.1871, 0.6084, 0.9777], ["O", 0.0973, 0.8662, 0.6946], ["Ta", 0.7599, 0.5522, 0.8322], ["O", 0.9511, 0.27, 0.9605], ["O", 0.6575, 0.1053, 0.9831], ["O", 0.0464, 0.6092, 0.551], ["O", 0.4328, 0.1695, 0.5877], ["O", 0.2202, 0.7735, 0.905], ["Nb", 0.5427, 0.2803, 0.5657], ["Nb", 0.4075, 0.4153, 0.9241], ["O", 0.5355, 0.0339, 0.4526], ["O", 0.5417, 0.0304, 0.6903], ["O", 0.7937, 0.5092, 0.8838], ["Nb", 0.5007, 0.4246, 0.774], ["O", 0.8841, 0.8862, 0.7298], ["O", 0.7184, 0.2175, 0.4531], ["O", 0.2706, 0.5118, 0.9096], ["O", 0.0163, 0.7733, 0.494], ["O", 0.7822, 0.783, 0.4575], ["O", 0.6014, 0.6026, 0.9897], ["O", 0.2866, 0.118, 0.6512], ["O", 0.4404, 0.767, 0.9534], ["O", 0.6005, 0.3522, 0.6146], ["Nb", 0.6287, 0.1295, 0.4911], ["O", 0.5165, 0.2855, 0.9503], ["Ta", 0.9004, 0.2467, 0.8177], ["O", 0.8272, 0.4093, 0.809], ["O", 0.4549, 0.8018, 0.8749], ["O", 0.5053, 0.1128, 0.8246], ["O", 0.6504, 0.9831, 0.7622]]}, "structure_after_r2scan": {"lattice_angstrom": [[10.88, 0.0, 0.0], [0.0, 10.88, 0.0], [0.0, 0.0, 32.821]], "sites_fractional": [["Si", 0.0173, 0.0245, 0.4133], ["Si", 0.2247, 0.2247, 0.4137], ["Si", 0.9754, 0.4776, 0.4114], ["Si", 0.2752, 0.7705, 0.4136], ["Si", 0.4751, 0.9757, 0.4117], ["Si", 0.7752, 0.2735, 0.4102], ["Si", 0.518, 0.5181, 0.4164], ["Si", 0.7228, 0.7228, 0.4148], ["Si", 0.1252, 0.3735, 0.3733], ["Si", 0.3708, 0.123, 0.3729], ["Si", 0.1229, 0.8735, 0.3752], ["Si", 0.3773, 0.6235, 0.3739], ["Si", 0.6215, 0.376, 0.374], ["Si", 0.8763, 0.1255, 0.3713], ["Si", 0.6233, 0.8705, 0.3735], ["Si", 0.8701, 0.6248, 0.3732], ["Si", 0.0009, 0.2512, 0.3304], ["Si", 0.2469, 0.9972, 0.3314], ["Si", 0.999, 0.7496, 0.3325], ["Si", 0.2504, 0.5, 0.3323], ["Si", 0.4984, 0.2489, 0.3322], ["Si", 0.7483, 0.9977, 0.332], ["Si", 0.4994, 0.748, 0.331], ["Si", 0.7475, 0.4984, 0.3311], ["Si", 0.125, 0.125, 0.29], ["Si", 0.375, 0.375, 0.29], ["Si", 0.125, 0.625, 0.29], ["Si", 0.375, 0.875, 0.29], ["Si", 0.625, 0.125, 0.29], ["Si", 0.875, 0.375, 0.29], ["Si", 0.625, 0.625, 0.29], ["Si", 0.875, 0.875, 0.29], ["Si", 0.0, 0.0, 0.2486], ["Si", 0.25, 0.25, 0.2486], ["Si", 0.0, 0.5, 0.2486], ["Si", 0.25, 0.75, 0.2486], ["Si", 0.5, 0.0, 0.2486], ["Si", 0.75, 0.25, 0.2486], ["Si", 0.5, 0.5, 0.2486], ["Si", 0.75, 0.75, 0.2486], ["Si", 0.125, 0.375, 0.2072], ["Si", 0.375, 0.125, 0.2072], ["Si", 0.125, 0.875, 0.2072], ["Si", 0.375, 0.625, 0.2072], ["Si", 0.625, 0.375, 0.2072], ["Si", 0.875, 0.125, 0.2072], ["Si", 0.625, 0.875, 0.2072], ["Si", 0.875, 0.625, 0.2072], ["Si", 0.0, 0.25, 0.1657], ["Si", 0.25, 0.0, 0.1657], ["Si", 0.0, 0.75, 0.1657], ["Si", 0.25, 0.5, 0.1657], ["Si", 0.5, 0.25, 0.1657], ["Si", 0.75, 0.0, 0.1657], ["Si", 0.5, 0.75, 0.1657], ["Si", 0.75, 0.5, 0.1657], ["Si", 0.125, 0.125, 0.1243], ["Si", 0.375, 0.375, 0.1243], ["Si", 0.125, 0.625, 0.1243], ["Si", 0.375, 0.875, 0.1243], ["Si", 0.625, 0.125, 0.1243], ["Si", 0.875, 0.375, 0.1243], ["Si", 0.625, 0.625, 0.1243], ["Si", 0.875, 0.875, 0.1243], ["Si", 0.0018, 0.9976, 0.0844], ["Si", 0.2558, 0.2502, 0.0817], ["Si", 0.9959, 0.5059, 0.0809], ["Si", 0.2481, 0.7513, 0.082], ["Si", 0.4982, 0.9987, 0.0817], ["Si", 0.7531, 0.2497, 0.0848], ["Si", 0.4998, 0.4983, 0.0829], ["Si", 0.7501, 0.749, 0.0824], ["Si", 0.1282, 0.3806, 0.0424], ["Si", 0.3875, 0.1294, 0.0374], ["Si", 0.1151, 0.8735, 0.0397], ["Si", 0.3941, 0.6446, 0.043], ["Si", 0.6267, 0.3638, 0.0429], ["Si", 0.8835, 0.1304, 0.0453], ["Si", 0.6264, 0.8742, 0.041], ["Si", 0.872, 0.6348, 0.0363], ["Si", 0.0258, 0.2304, 0.0031], ["Si", 0.226, 0.0253, 0.0056], ["Si", 0.9578, 0.7967, 0.9928], ["Si", 0.2643, 0.514, 0.0091], ["Si", 0.5541, 0.2159, 0.9945], ["Si", 0.7576, 0.0061, 0.0069], ["Si", 0.5501, 0.7371, 0.9908], ["Si", 0.7238, 0.51, 0.0033], ["Ta", 0.6681, 0.1236, 0.7913], ["Ta", 0.9178, 0.8862, 0.668], ["Nb", 0.8913, 0.386, 0.9228], ["O", 0.1295, 0.1299, 0.989], ["O", 0.2573, 0.1588, 0.8248], ["Nb", 0.0261, 0.031, 0.588], ["O", 0.2637, 0.9914, 0.8723], ["O", 0.0318, 0.7599, 0.7605], ["Nb", 0.6475, 0.8843, 0.7098], ["O", 0.1957, 0.8336, 0.8039], ["O", 0.9824, 0.8217, 0.6123], ["O", 0.2751, 0.7259, 0.731], ["O", 0.329, 0.3826, 0.7858], ["O", 0.2657, 0.2604, 0.5395], ["O", 0.9501, 0.9797, 0.5414], ["O", 0.6991, 0.7266, 0.7456], ["O", 0.2789, 0.2834, 0.4552], ["O", 0.622, 0.6202, 0.43], ["O", 0.5185, 0.7772, 0.6974], ["O", 0.9449, 0.9794, 0.4543], ["O", 0.916, 0.2942, 0.8745], ["O", 0.3743, 0.875, 0.4279], ["O", 0.3039, 0.764, 0.6448], ["O", 0.7212, 0.4439, 0.6767], ["O", 0.35, 0.4236, 0.9803], ["O", 0.4597, 0.2796, 0.6813], ["O", 0.6899, 0.6979, 0.8581], ["O", 0.0043, 0.4205, 0.6618], ["O", 0.2486, 0.528, 0.685], ["O", 0.0255, 0.534, 0.4555], ["O", 0.7377, 0.8804, 0.66], ["Nb", 0.8693, 0.8797, 0.4946], ["Ta", 0.8711, 0.5232, 0.6714], ["O", 0.4891, 0.2228, 0.5043], ["O", 0.5852, 0.2704, 0.7695], ["O", 0.8245, 0.7564, 0.5422], ["Ta", 0.9314, 0.6904, 0.5784], ["Ta", 0.5496, 0.415, 0.6645], ["O", 0.5917, 0.5023, 0.8124], ["Nb", 0.0479, 0.7362, 0.8226], ["O", 0.8839, 0.5363, 0.73], ["Ta", 0.3571, 0.3756, 0.4976], ["O", 0.4517, 0.0359, 0.9106], ["O", 0.7269, 0.9835, 0.5038], ["O", 0.6556, 0.7689, 0.9477], ["Nb", 0.2234, 0.2447, 0.7732], ["O", 0.1216, 0.1234, 0.4279], ["Nb", 0.1754, 0.3876, 0.6706], ["O", 0.8178, 0.1848, 0.7683], ["O", 0.0612, 0.2852, 0.7893], ["O", 0.1501, 0.0355, 0.7703], ["Nb", 0.1164, 0.6281, 0.4913], ["O", 0.8796, 0.6604, 0.8063], ["O", 0.0921, 0.6247, 0.8603], ["Nb", 0.3948, 0.1022, 0.6927], ["Nb", 0.8656, 0.7062, 0.7439], ["Nb", 0.1409, 0.0019, 0.8288], ["O", 0.3586, 0.1666, 0.7459], ["Nb", 0.3527, 0.8803, 0.9204], ["O", 0.2409, 0.5007, 0.5051], ["Ta", 0.5813, 0.7043, 0.9017], ["O", 0.0124, 0.1047, 0.836], ["O", 0.0105, 0.7424, 0.9494], ["O", 0.2293, 0.7052, 0.4561], ["O", 0.1768, 0.2853, 0.7152], ["O", 0.0131, 0.8758, 0.8497], ["Nb", 0.2531, 0.183, 0.5885], ["Ta", 0.1344, 0.6313, 0.9247], ["Ta", 0.3947, 0.126, 0.8664], ["O", 0.4582, 0.4589, 0.4576], ["O", 0.8754, 0.3748, 0.426], ["Ta", 0.1849, 0.8717, 0.7398], ["O", 0.0613, 0.195, 0.5879], ["O", 0.8562, 0.5793, 0.6144], ["O", 0.773, 0.4455, 0.9612], ["O", 0.2422, 0.336, 0.6219], ["O", 0.3834, 0.2881, 0.8851], ["O", 0.904, 0.6993, 0.6811], ["O", 0.5138, 0.4874, 0.7253], ["O", 0.2763, 0.9595, 0.9638], ["O", 0.1963, 0.0103, 0.5824], ["O", 0.3135, 0.9579, 0.7146], ["O", 0.4668, 0.4193, 0.5433], ["O", 0.4652, 0.5536, 0.6496], ["O", 0.6844, 0.1983, 0.5438], ["O", 0.9394, 0.0359, 0.6406], ["O", 0.0118, 0.4992, 0.9236], ["O", 0.5215, 0.5392, 0.9087], ["O", 0.7595, 0.1423, 0.8387], ["O", 0.8583, 0.9105, 0.9837], ["Nb", 0.3714, 0.6806, 0.6821], ["O", 0.183, 0.6034, 0.9789], ["O", 0.0754, 0.8902, 0.6953], ["Ta", 0.7557, 0.5461, 0.8322], ["O", 0.9604, 0.2738, 0.9605], ["O", 0.6599, 0.1073, 0.9844], ["O", 0.0583, 0.6144, 0.5507], ["O", 0.4358, 0.1662, 0.5867], ["O", 0.2257, 0.7723, 0.9064], ["Nb", 0.5444, 0.2774, 0.5639], ["Nb", 0.4092, 0.4157, 0.9263], ["O", 0.5368, 0.0357, 0.4523], ["O", 0.5509, 0.0246, 0.6901], ["O", 0.7822, 0.4878, 0.8824], ["Nb", 0.4991, 0.4136, 0.774], ["O", 0.8485, 0.8864, 0.7241], ["O", 0.7258, 0.2158, 0.4539], ["O", 0.2694, 0.5105, 0.9115], ["O", 0.0177, 0.7705, 0.4927], ["O", 0.784, 0.7809, 0.4559], ["O", 0.6034, 0.5946, 0.992], ["O", 0.2925, 0.1169, 0.6492], ["O", 0.4373, 0.7627, 0.9559], ["O", 0.5983, 0.3561, 0.6131], ["Nb", 0.634, 0.1251, 0.49], ["O", 0.5194, 0.2881, 0.9522], ["Ta", 0.904, 0.244, 0.8177], ["O", 0.8337, 0.4065, 0.8084], ["O", 0.4676, 0.8087, 0.8785], ["O", 0.5164, 0.1119, 0.8279], ["O", 0.6505, 0.9755, 0.763]]}, "definitions": "The barrier for holes is the channel's valence edge less the insulator's, and that for electrons is the insulator's conduction edge less the channel's. By our own rule, the glass's valence edge passes over one filled level for every 20 anions, which in oxides usually puts it 0.2 to 0.7 eV under the highest, and with nitrogen can put it further. Its conduction edge passes over up to as many empty levels that are spread over fewer than ten atoms.", "run_times": ["r²SCAN and HSE06 on the channel's crystal in our DFT code (8 atoms): 26 s on 16 vCPUs (Intel Xeon).", "melt, quench and vibrations of the glass with PET-MAD, 6 runs (98 atoms): 1,903 to 2,252 s each on 4 vCPUs (AMD EPYC).", "r²SCAN relaxation of the glass in our DFT code, 6 runs (98 atoms): 242 to 1,054 s each on 16 vCPUs (AMD EPYC, Intel Xeon).", "levels of the glass in our DFT code, once with HSE06 and twice with dielectric-dependent PBE0, 6 runs (98 atoms): 221 to 472 s each on 16 vCPUs (AMD EPYC, Intel Xeon).", "melt and quench of the insulator on the channel with PET-MAD, 10 runs (209 atoms): 807 to 1,215 s each on 16 vCPUs (AMD EPYC).", "r²SCAN relaxation of the stack in our DFT code, 10 runs (209 atoms): 118 to 696 s each on 16 vCPUs (AMD EPYC, Intel Xeon)."]}